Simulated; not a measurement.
{"formula": "BaMg5Bi4", "space_group": "P-3m1", "property": "point defect", "of": {"defect": "K on Ba's site"}, "method": {"name": "HSE06 supercell at one k-point, with the atoms held where r²SCAN+rVV10 left them after a search in PBEsol, and corrected for its size", "program": "VASP 6.6.1, with our DFT code for the band gap and the permittivities, and pydefect 0.10.1 for the correction"}, "notes": ["Charges from +1 to −1 were calculated, in a supercell of 60 atoms whose images lie 9.5 Å apart. There, at one mean-value k-point, away from Γ, VASP relaxed eight defect structures with PBEsol, and then, with r²SCAN+rVV10, the best at each charge that the defect held. A relaxation stops, often at its first step in the second functional, once it is predicted to gain under 4 meV more in the first or 8 meV in the second, and that gain is counted. One that runs out of steps may have up to 50 meV left. The size correction (after Kumagai and Oba) uses a static permittivity of 23 to 24 by axis.", "Only the nearest neighbours are listed, so longer bonds may be left out.", "A shallow level's depth isn't the hybrid's own, since the model takes its mass and permittivity from the study in r²SCAN.", "The remaining notes are on the crystal's structure and ground state.", "Without spin–orbit coupling, the gap in r²SCAN+rVV10 of a compound of Pb, Bi or Po can be far wider than the real one, as it is in PbTe and Bi₂Te₃.", "With spin–orbit coupling a gap in r²SCAN+rVV10 is usually too narrow, so it needn't be nearer the real one than the gap without."], "caution": "Some of these results are doubtful; see the notes after them.", "structure": {"cell": {"a": 4.756, "c": 15.643}, "sites": [["Ba", "1a", 0, 0, 0], ["Mg", "1b", 0, 0, 0.5], ["Mg", "2d", "1/3", "2/3", 0.2048], ["Mg", "2d", "1/3", "2/3", 0.67], ["Bi", "2d", "1/3", "2/3", 0.3962], ["Bi", "2d", "1/3", "2/3", 0.8581]], "relaxed_in": "r²SCAN+rVV10", "starting_structure": "a calculated one, made by putting other elements into a structure from the Materials Project or the Crystallography Open Database and relaxing it with the learned potential PET-OMat"}, "values": {"host_band_gap_eV": 0.59, "stable_charges": [0, -1], "transition_levels": [{"charges": "0/-1", "above_valence_band_eV": 0.0, "below_conduction_band_eV": 0.59, "kind": "shallow acceptor"}]}, "ground_state": {"method": "r²SCAN+rVV10", "program": "our DFT code", "energy_above_hull_meV_per_atom": 7, "magnetic_order": "none"}, "notes_on_the_results": {"notes": ["VASP then ran HSE06 on two of the defect's structures and on the perfect cell, with the atoms held. Those are the states that were stable in r²SCAN or might become so, and the hybrid hasn't tested any other charge. The valence-band top is the perfect cell's highest level, moved by r²SCAN's step from its k-point to the true top, and the gap of 0.6 eV is HSE06's by our DFT code. Spin–orbit coupling is left out, and may narrow that gap by up to about 1 eV.", "As the Fermi level rises through the gap, the defect's charge goes from 0 to −1. (0/−1) is shallow: no deeper state of its hole was found, and a hydrogen-like model with a calculated band mass of 0.3 free-electron masses binds it by under 0.01 eV. No positive state was found to be stable in the gap.", "Counting from the valence-band top, the study from r²SCAN+rVV10's energies, in the same gap, has (0/−1) shallow, under 0.01 eV from the valence-band top by a hydrogen-like model.", "At a charge of −1, it has 6 Bi at 3.53 Å and 6 Mg at 4.20 Å, where Ba had 6 Bi at 3.53 Å and 6 Mg at 4.22 Å.", "In HSE06 some of the charge is in a band at a charge of 0, so that state is left out.", "These further numbers aren't settled. A state at a charge of 0 isn't counted, since some of the charge is in a band. If it is counted, then by HSE06's own states, at 0 and −1, (0/−1) lies 0.14 eV inside the valence band. The energy of so spread a hole depends on the cell. At its one k-point, the perfect crystal's highest filled level lies 0.30 eV below the valence-band top, and the hole gains up to 0.07 eV by exchange with itself."], "on_the_method": {"known_error": "Only two deep acceptors' levels were checked, which were 0.06 and 0.13 eV deeper than measured."}}, "run_times": {"this_property": ["Our DFT code, r²SCAN single point, 2 runs (10 atoms): 6 s (36 k-points) and 8 s (144 k-points) on 4 vCPUs (AMD EPYC).", "Our DFT code, r²SCAN single point with band energies (10 atoms, 98 k-points, bands at 76 k-points): 11 s on 16 vCPUs (AMD EPYC).", "Our DFT code, r²SCAN single point with band energies, 3 runs (10 atoms, 98 k-points): from 8 s (bands at 5 k-points) to 12 s (bands at 26 k-points) on 4 vCPUs (AMD EPYC), summing to 31 s.", "Our DFT code, HSE06 single point with band energies (10 atoms, 72 k-points, bands at 1 k-point): 69 s on 16 vCPUs (AMD EPYC).", "Our DFT code, r²SCAN single point with band energies (10 atoms, 72 k-points, bands at 4 k-points): 5 s on 4 vCPUs (AMD EPYC).", "Our DFT code, r²SCAN DFPT Γ-point phonons, permittivity and Born charges with their ground state (10 atoms, 144 k-points, 1,125-point k-mesh for the density and further k-points of its own for the field's response): 2.6 min on 16 vCPUs (AMD EPYC).", "pydefect, finite-size charge corrections, 8 runs: 2 to 3 s each on 4 vCPUs, summing to 21 s.", "Its runs, timed or not, include those on the perfect crystal, and the semilocal search for the defect's structures."]}}